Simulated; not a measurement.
{"formula": "La3CuSnSe7", "space_group": "P6_3", "property": "doping limits", "method": {"name": "r²SCAN+rVV10 supercells of the charged native defects, at one k-point, corrected for their size, and set against HSE06's band edges", "program": "VASP 6.6.1, with our DFT code for the band edges and the permittivity, and pydefect 0.10.1 for the correction", "known_error": "Where two crystals' limits differed by 0.75 eV or more, the one with the lower value had reached the higher measured carrier density in 26 of 26 p-type pairs, mostly against three oxides, and 36 of 47 n-type ones, and in wide gaps the limits can be too hopeful by 0.7 eV or more."}, "notes": ["A limit is the Fermi level at which the first of these native defects costs nothing, and says nothing of whether a dopant dissolves or is shallow.", "The remaining notes are on the crystal's structure and ground state.", "r²SCAN+rVV10 puts Cu's and Ag's filled d levels too high, so such a compound's gap is typically 0.6 to 1.1 eV too narrow, and can close."], "structure": {"cell": {"a": 10.719, "c": 6.313}, "sites": [["La", "6c", 0.1372, 0.3561, 0], ["Cu", "2a", 0, 0, 0.4624], ["Sn", "2b", "1/3", "2/3", 0.5805], ["Se", "2b", "1/3", "2/3", 0.1865], ["Se", "6c", 0.0858, 0.5702, 0.7452], ["Se", "6c", 0.099, 0.2532, 0.475]], "relaxed_in": "r²SCAN+rVV10", "starting_structure": "a calculated one from the Materials Project"}, "values": {"host_band_gap_eV": 2.18, "p_type_limit_above_valence_band_eV": 0.04, "n_type_limit_below_conduction_band_eV": 0.48, "growth_for_these_limits": "the best for each doping"}, "ground_state": {"method": "r²SCAN+rVV10", "program": "our DFT code", "energy_above_hull_meV_per_atom": 0, "magnetic_order": "none"}, "notes_on_the_results": {"notes": ["The limits are from vacancies of La, Cu, Sn and Se; the vacancy of a whole SnSe₄ ion; interstitial La, Cu, Sn and Se; the antisites Se on La, Se on Cu, Se on Sn, La on Se, La on Cu, Cu on Se, Sn on La, Sn on Cu, La on Sn, Cu on La, Cu on Sn and Sn on Se. Net charges are in brackets, with any spin. With its electrons paired, each is taken at its usual charges, or, if it has none, at growing charges of both signs, up to one that is too great for it, and beyond 4 only as far as its ions' full charges lead. Unpaired electrons are tried where one of those states has a level for them. A listed state needn't be the defect's stable one anywhere in the gap, and at a high charge may include carriers that the host traps beside it. No molecular ion was calculated as an interstitial. The supercell has 48 atoms, and its images lie 10.7 Å apart. There, at one mean-value k-point, away from Γ, VASP relaxed 139 defect structures with PBEsol, and then, with r²SCAN+rVV10, each defect's best at each charge that it held. A relaxation stops, often at its first step in the second functional, once it is predicted to gain under 4 meV more in the first or 8 meV in the second, and that gain is counted. One that runs out of steps may have up to 50 meV left. The size correction (after Kumagai and Oba) uses a static permittivity of 15.6 to 19.4 by axis.", "Aligned by the mean electrostatic potential, HSE06's valence-band top lies 0.35 eV below r²SCAN+rVV10's, and its conduction-band bottom 0.24 eV above r²SCAN+rVV10's, whose gap is 1.59 eV with the supercell's settings. These values leave out spin–orbit coupling, which narrows the ground state's gap by 0.08 eV. The chemical potentials are bounded by the crystal's competing phases, calculated in our DFT code with r²SCAN+rVV10 at 0 K. Any lower form of its own formula is ignored.", "p-type limit: 0.04 eV, counted from the valence-band top into the gap. With the Fermi level there, Sn on Cu (3+) costs nothing. By HSE06's edges that is too near the edge to tell whether p-type doping is hindered. This is in the growth that favours p-type doping most, with chemical potentials, counted from the elements at 0 K, of −5.40 eV for La, −0.06 eV for Cu, −1.02 eV for Sn and −0.37 eV for Se, in equilibrium with solid LaCuSe₂ from the Materials Project, solid Cu₃Se₂ from the Materials Project and solid La₁₀Se₁₉ from the Materials Project.", "In that growth, with the Fermi level at the valence-band top, the formation energies, in the order in which the donors would pin it, are −0.13 eV for Sn on Cu (3+), −0.03 eV for interstitial Cu (+), 0.29 eV for Sn on Cu (2+, spin 1/2), 0.48 eV for the Se vacancy (2+), 1.36 eV for Se on Cu (3+), 0.93 eV for La on Cu (2+), 2.08 eV for interstitial Sn (4+), 2.14 eV for the SnSe₄ vacancy (4+), 1.86 eV for Cu on Se (3+), 1.26 eV for Se on Cu (2+, spin 1/2), 1.97 eV for interstitial Sn (3+, spin 1/2), 3.83 eV for La on Se (5+), 4.71 eV for La on Se (6+, spin 1/2), 2.73 eV for interstitial La (3+), 1.94 eV for interstitial Sn (2+), 2.93 eV for the SnSe₄ vacancy (3+, spin 1/2), 2.98 eV for La on Se (3+), 2.21 eV for Se on Sn (2+), 4.52 eV for La on Se (4+, spin 1/2), 1.14 eV for Cu on Se (+), 3.61 eV for Se on La (3+), 1.22 eV for Sn on Cu (+), 1.24 eV for Se on Cu (+), 1.42 eV for Sn on La (+), 3.17 eV for Se on La (2+, spin 1/2), 1.79 eV for the Se vacancy (+, spin 1/2), 3.95 eV for interstitial La (2+, spin 1/2), 1.98 eV for Se on Sn (+, spin 1/2), 4.05 eV for La on Se (2+, spin 1/2), 2.82 eV for Se on La (+), 3.32 eV for interstitial Sn (+, spin 1/2) and 4.93 eV for La on Se (+). Where a defect costs more at a greater charge, by these energies it never takes that charge with the Fermi level in the gap. Sn on Cu (3+) has 1 Cu at 2.54 Å and 4 Se at 2.58 to 3.09 Å, where Cu had 3 Se at 2.37 Å, and lies 1.0 Å off the site.", "n-type limit: 0.48 eV, counted from the conduction-band bottom into the gap. With the Fermi level there, the Cu vacancy (−) and Cu on Sn (3−) cost nothing. This is in the growth that favours n-type doping most, with chemical potentials, counted from the elements at 0 K, of −4.75 eV for La, −0.08 eV for Cu, −0.20 eV for Sn and −0.76 eV for Se, in equilibrium with solid La₂Se₃ (structure by analogy) and solid SnSe from the Materials Project. The limit depends on how stable solid La₂Se₃ really is, for which only a predicted structure was used.", "In that growth, with the Fermi level at the conduction-band bottom, the formation energies, in the order in which the acceptors would pin it, are −0.48 eV for the Cu vacancy (−), −1.45 eV for Cu on Sn (3−), −0.54 eV for Cu on Sn (2−, spin 1/2), −0.68 eV for the La vacancy (3−), −0.21 eV for Sn on La (−), −0.63 eV for the Sn vacancy (4−), −0.13 eV for Cu on La (2−), −0.01 eV for the Se vacancy (2−), 0.30 eV for the Sn vacancy (3−, spin 1/2), 0.33 eV for Cu on Se (3−), 0.70 eV for Se on La (5−), 1.03 eV for Se on La (3−), 0.75 eV for Sn on Se (2−), 0.85 eV for the La vacancy (2−, spin 1/2), 1.08 eV for interstitial Se (2−), 1.55 eV for Se on La (2−, spin 1/2), 3.14 eV for La on Se (4−, spin 1/2), 0.92 eV for La on Sn (−), 3.37 eV for La on Se (3−), 1.34 eV for Cu on La (−, spin 1/2), 1.38 eV for Cu on Se (−), 1.49 eV for Sn on Se (−, spin 1/2), 2.01 eV for interstitial Se (−, spin 1/2), 4.06 eV for La on Se (2−, spin 1/2), 2.65 eV for Se on La (−) and 4.26 eV for La on Se (−). For a lower form of La on Se (3−) there is only a rough estimate from PBEsol, by which it would pin the Fermi level later. Around the Cu vacancy (−), its 3 nearest Se (at first 2.37 Å away) move about 0.1 Å outwards.", "Cu on Se (2+) is left out, since it doesn't hold that charge here, and takes electrons from the valence band or from distant atoms. The Se vacancy (−), Se on La (4−) and Cu on Se (2−) are left out, since each doesn't hold that charge here, and gives electrons to the conduction band or to distant atoms. Whether a defect holds a charge was tested only in PBEsol or r²SCAN, so a state that is left out might be held with the Fermi level between r²SCAN's band edge and HSE06's. The p-type limit lies beyond r²SCAN's own band edge, so such a state could pin the Fermi level sooner. A hole or an electron in a wide orbital that is made of a band's own states is taken to move with that band's edge from r²SCAN to HSE06. The formation energies above include that change, which is 0.70 eV for Se on La (3+), 0.35 eV for Se on La (2+, spin 1/2), 0.70 eV for Se on Sn (2+), 0.35 eV for Se on Sn (+, spin 1/2), 0.35 eV for La on Se (6+, spin 1/2) and 0.35 eV for the La vacancy (2−, spin 1/2)."]}, "run_times": {"this_property": ["Our DFT code, r²SCAN single point, 2 runs (24 atoms): 25 s (36 k-points) and 38 s (96 k-points) on 4 vCPUs (Intel Xeon 6975P-C).", "Our DFT code, r²SCAN single point with band energies, 3 runs (24 atoms): from 46 s (45 k-points, bands at 4 k-points) to 82 s (36 k-points, bands at 38 k-points) on 4 vCPUs (AMD EPYC), summing to 3.1 min.", "Our DFT code, HSE06 single point with band energies (24 atoms, 36 k-points, bands at 3 k-points): 8.8 min on 32 vCPUs (AMD EPYC).", "Our DFT code, r²SCAN DFPT Γ-point phonons, permittivity and Born charges with their ground state (24 atoms, 45 k-points, further k-points of its own for the field's response): 54 min on 4 vCPUs (AMD EPYC 7R43).", "pydefect, finite-size charge corrections, 197 runs: 1 to 3 s each on 4 vCPUs, summing to 8.3 min.", "Its runs, timed or not, include those on the perfect crystal, and any on an element, but not those behind its hull of competing phases."]}}